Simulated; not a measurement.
{"formula": "La6AlGe2", "space_group": "Immm", "property": "orbital make-up of the electronic states", "method": {"name": "r²SCAN, with Löwdin's projections of the states", "program": "our DFT code", "known_error": "In our tests on 61 crystals, our DFT code and VASP agreed within 0.05 eV on a centre and 1 point on a share nine times in ten, but another choice of orbitals often changes a share by 10 to 60% of itself, and typically moves a centre by 0.1 eV, or by 0.3 for an early metal's d and 0.7 for a metal's p."}, "notes": ["Our DFT code projects the states on free atoms' orbitals, made orthogonal by Löwdin's method, and our own script averages over energy, so counts and shares are approximate.", "A shell's centre is the mean energy of the middle 80% of its filled states, over all its element's atoms, and its marks are the means around their 10% and 90% points. Its count includes its share of the bonds, so a formally empty shell has one too.", "Energies are from the Fermi level, and states are counted down to −12 eV, or −17 for La 5d, Al 3p, Ge 4s and Ge 4p. A shell may have gaps between its marks, so its centre is a mean and needn't be a level. Weight in a distant band can pull a mark far out, and the centre too.", "Densities of states are of both spins, and are converged to about 5%, except beside narrow peaks and in dips. Those at the Fermi level are averaged over about 0.1 eV, so beside a steep edge they take in its tail.", "The rest of the states lies in shells that aren't named, such as most elements' outer s, or in no orbital, as between the atoms. Most metals' empty p shells aren't projected on, so their neighbours' counts and shares take in part of that weight.", "The d shell of La is wide enough to take in part of the neighbours' states, so its weight in the filled states and at the Fermi level can be too high.", "The f shell of La is empty in the free atom, so its count is mixed in from other states, and its weight in the filled states and at the Fermi level depends much on the projection."], "caution": "The crystal's structure or ground state is in some doubt; see the notes after the results.", "structure": {"cell": {"a": 10.027, "b": 10.543, "c": 10.639}, "sites": [["La", "8l", 0, 0.1974, 0.2532], ["La", "8m", 0.2902, 0, 0.3284], ["La", "8n", 0.2688, 0.1767, 0], ["Al", "2a", 0, 0, 0], ["Al", "2c", 0.5, 0.5, 0], ["Ge", "4g", 0, 0.3587, 0], ["Ge", "4j", 0.5, 0, 0.117]], "relaxed_in": "r²SCAN", "starting_structure": "a calculated one from the Alexandria database"}, "values": {"filled_shells": {"La 5d": {"electrons_per_atom": 2.1, "centre_eV": -1.32, "lower_mark_eV": -4.2, "upper_mark_eV": -0.2}, "La 4f": {"electrons_per_atom": 0.1, "centre_eV": -1.04, "lower_mark_eV": -3.1, "upper_mark_eV": -0.2}, "Al 3p": {"electrons_per_atom": 2.2, "centre_eV": -1.17, "lower_mark_eV": -2.3, "upper_mark_eV": -0.5}, "Ge 4s": {"electrons_per_atom": 1.3, "centre_eV": -8.06, "lower_mark_eV": -9.5, "upper_mark_eV": -6.3}, "Ge 4p": {"electrons_per_atom": 2.8, "centre_eV": -2.03, "lower_mark_eV": -3.5, "upper_mark_eV": -0.8}}, "states_at_the_fermi_level_per_eV_per_atom": 0.62, "mean_states_per_eV_per_atom_in_ranges_from_the_fermi_level": {"−1.5 to 0 eV": 0.95, "−0.3 to 0 eV": 0.83, "0 to 0.3 eV": 0.8, "0 to 1.5 eV": 1.28}, "shares_at_the_fermi_level_percent": {"La 5d": 76, "La 4f": 7, "Ge 4p": 4, "Al 3p": 4, "the rest": 8}, "states_at_the_fermi_level_per_eV_per_atom_of_its_element": {"La 5d": 0.71, "La 4f": 0.065, "Al 3p": 0.23, "Ge 4s": 0.006, "Ge 4p": 0.12}}, "ground_state": {"method": "r²SCAN", "program": "our DFT code", "energy_above_hull_meV_per_atom": 59, "magnetic_order": "ferromagnetic", "kind_of_order_is_decided_in_this_method": false}, "notes_on_the_results": {"notes": ["Within 1.5 eV of the Fermi level the density of states, per eV and atom and averaged over about 0.1 eV, is highest (2.13) at the upper end of that range. Within 1.5 eV of the Fermi level it is lowest (0.62) at the Fermi level.", "The remaining notes are on the crystal's structure and ground state.", "The magnetic order is undecided, since the lowest states are too close to rank with confidence. DFT often gives a metal weak moments that the real one lacks, so this one's may not be real."]}, "run_times": {"this_property": ["Our DFT code, r²SCAN single point with density of states (18 atoms, 5×5×5 k-mesh, 9×9×9 k-mesh for the density of states, spin-polarised): 4.7 min on 16 vCPUs (Intel Xeon)."]}}